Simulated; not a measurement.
{"material": "amorphous As₃₅Te₆₅", "family": "infrared chalcogenide glasses", "design": {"base": "Te", "second": "As", "second_percent": 35, "third": null, "third_percent": 0, "fourth": null, "fourth_percent": 0}, "nominal_atomic_percent": {"As": 35.0, "Te": 65.0}, "method": "One cell of this glass. A learned potential (a NEP) made a melt of about 99 atoms at 1400 K. The DFT code then cooled it on r²SCAN+rVV10's own forces, from 1200 to 300 K at 14 K/ps under 0.3 GPa, at Γ, with large-core PAW datasets, a cutoff of 300 eV, a smearing of 0.15 eV, steps of 12 fs and a loose convergence of the electrons. It then relaxed the atoms and the volume at 0 K, with its usual datasets. One cell's values scatter about the glass's. The load was chosen to bring six trial glasses near their measured densities when a learned potential cooled them. So fast a quench leaves more disorder than a real glass has, and the composition may really crystallise or unmix. The DFT code calculated the cells in r²SCAN+rVV10 at Γ, without spin. A cell counts as relaxed if no force is over 0.15 eV/Å. A learned potential proposes how the ions follow a strain or a field, and directions in which it slides are pinned. That can leave one cell's modulus a fifth too high. The moduli are Voigt's averages, an upper bound. Neighbours are counted within 0.4 Å of the sum of their covalent radii but not across four-membered rings, and their means are over the atoms. The mean bond length averages each kind of bond's median. The formation energy is from the elements' crystals, in the same build and at the same cutoff but on their own k-meshes, with no correction. The electrons' responses are plain r²SCAN's. ε∞ and the Born charges are by perturbation theory, on a shifted 2×2×2 mesh. The spectrum is the DFT code's, of independent electrons on a 2×2×2 mesh, with the empty bands raised by HSE06's shift. Tauc's line is fitted where α is 100,000 to 400,000 per cm. The index is at 1550 nm, from that spectrum alone. The index leaves out the defects' absorption, below the Tauc gap or under 0.25 eV in r²SCAN. From that cut up to the foot of the range of Tauc's fit, or to 0.2 eV above the cut if that is higher, ε₂ is capped by a curve of Tauc's form, (1 − cut/E)², which is scaled to meet the spectrum there, so that ε₂ falls to zero with no step. That shape is a choice. The cut, and the share of ε₂ that the cap keeps, are the whole glass's. A nearly gapless cell's index can be a fifth from the others'. In plain r²SCAN this cell's gap is 0.84 eV at Γ, but 0.64 eV on the spectrum's mesh, so a gap at Γ overstates its band gap.", "check_against_measurements": "None of these values has been checked against measurements.", "atoms_in_the_cell": {"As": 34, "Te": 64}, "density_g_per_cm3": 5.322, "youngs_modulus_gpa": null, "mean_coordination": 2.408, "mean_bond_length_angstrom": 2.663, "formation_energy_ev_per_atom": 0.111, "static_dielectric_constant": 21.886, "refractive_index": 3.974, "tauc_gap_ev": 0.86, "bulk_modulus_gpa": null, "shear_modulus_gpa": null, "electronic_dielectric_constant": 14.546, "hse06_gap_between_levels_at_gamma_ev": 1.143, "failures": [], "structure_relaxed_by_dft": {"cubic_cell_side_angstrom": 14.953, "positions_angstrom": {"As": [[8.531, 10.211, 3.981], [7.682, 13.378, 11.018], [13.747, 11.719, 8.457], [12.656, 14.555, 13.705], [3.999, 13.888, 9.27], [6.414, 8.956, 3.935], [4.157, 9.976, 12.123], [3.999, 6.937, 14.512], [12.945, 0.292, 1.146], [2.372, 1.604, 14.926], [6.633, 2.75, 12.389], [6.636, 9.714, 12.386], [11.408, 8.477, 10.786], [1.589, 10.776, 5.22], [2.262, 8.584, 0.204], [5.223, 9.903, 1.986], [11.343, 11.137, 8.234], [12.755, 12.042, 13.681], [2.412, 14.82, 1.789], [1.185, 4.457, 13.598], [1.533, 4.294, 9.677], [5.111, 10.028, 5.766], [7.186, 0.196, 2.962], [3.728, 7.531, 12.118], [3.449, 2.686, 9.547], [7.962, 0.984, 0.715], [9.282, 1.813, 10.032], [11.414, 0.976, 7.32], [4.861, 13.873, 5.096], [5.838, 3.274, 1.316], [8.619, 13.657, 14.897], [12.553, 3.665, 3.048], [8.368, 9.857, 8.186], [11.974, 11.161, 0.921]], "Te": [[6.239, 8.1, 0.261], [6.598, 11.162, 10.03], [1.747, 14.48, 13.375], [0.09, 8.004, 9.833], [14.217, 10.228, 1.967], [14.644, 6.544, 14.214], [6.44, 3.287, 4.952], [0.188, 3.238, 7.658], [5.426, 1.048, 14.873], [4.268, 5.448, 7.955], [6.866, 4.643, 14.238], [0.005, 2.778, 0.294], [12.16, 5.93, 10.9], [12.505, 4.899, 0.094], [4.314, 3.833, 11.746], [10.484, 13.235, 5.124], [2.495, 8.777, 8.743], [0.972, 11.857, 11.448], [3.419, 12.114, 3.777], [9.926, 13.351, 7.967], [14.261, 13.832, 7.04], [6.117, 8.552, 7.714], [6.419, 12.202, 6.431], [9.273, 7.709, 9.455], [10.339, 11.468, 12.769], [3.932, 6.462, 5.342], [9.498, 8.508, 5.827], [3.061, 8.572, 2.718], [0.5, 7.173, 5.969], [12.81, 7.92, 2.86], [10.204, 0.104, 12.991], [11.845, 2.188, 9.627], [9.153, 6.171, 2.195], [6.457, 6.049, 4.257], [0.147, 6.43, 3.322], [7.007, 12.664, 2.258], [6.206, 0.256, 9.788], [0.138, 9.351, 12.28], [0.032, 3.256, 11.575], [9.529, 0.697, 4.201], [10.591, 4.859, 12.873], [11.858, 10.05, 5.866], [11.245, 13.367, 2.081], [8.267, 4.153, 10.707], [3.332, 10.869, 14.434], [6.214, 7.328, 11.265], [13.624, 13.15, 10.632], [13.703, 5.555, 7.329], [11.048, 2.335, 1.249], [6.525, 13.044, 13.368], [0.525, 13.262, 0.756], [10.695, 5.103, 4.233], [14.36, 12.253, 4.757], [9.676, 8.908, 1.951], [6.728, 4.099, 7.603], [3.241, 14.862, 6.948], [2.16, 0.51, 10.396], [10.495, 8.72, 13.209], [12.873, 2.125, 5.14], [8.862, 1.708, 7.378], [2.212, 11.352, 7.692], [0.98, 1.029, 3.625], [3.44, 4.275, 1.834], [3.288, 2.557, 4.055]]}}, "notes_on_the_results": {"why_null": "Values of youngs_modulus_gpa, bulk_modulus_gpa and shear_modulus_gpa that aren't known to be sound are left out."}, "run_times": ["melt and quench on a learned NEP in LAMMPS, and an anneal on PET-MAD-S 1.6, of which only 4 hot melts are used here, 6 runs (97 to 102 atoms): 1,235 to 1,303 s each on 4 vCPUs (AMD EPYC).", "r²SCAN+rVV10 dynamics in the DFT code, for one of a quench's four stages, 16 runs (97 to 102 atoms): 158 to 215 s each on one H100.", "r²SCAN+rVV10 relaxation, 4 runs (97 to 102 atoms): 115 to 638 s each on 8 vCPUs (AMD EPYC, Intel Xeon).", "r²SCAN optical spectrum and HSE06 levels in the DFT code, 4 runs (97 to 102 atoms): 138 to 212 s each on 16 vCPUs (AMD EPYC, Intel Xeon).", "r²SCAN+rVV10 elastic constants in the DFT code, with the ions' moves proposed by the learned potential PET-MAD-S 1.6, 4 runs (97 to 102 atoms): 270 to 950 s each on 16 vCPUs (AMD EPYC, Intel Xeon).", "r²SCAN response to a field in the DFT code, 4 runs (97 to 102 atoms): 24 to 45 s each on one H100.", "r²SCAN+rVV10 force constants in the DFT code, along moves proposed by the learned potential PET-MAD-S 1.6, 4 runs (97 to 102 atoms): 157 to 196 s each on 16 vCPUs (AMD EPYC)."]}